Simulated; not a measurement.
{"formula": "Bi3IrO7", "space_group": "Cmcm", "property": "orbital make-up of the electronic states", "method": {"name": "r²SCAN, with Löwdin's projections of the states", "program": "our DFT code", "known_error": "In our tests on 61 crystals, our DFT code and VASP agreed within 0.05 eV on a centre and 1 point on a share nine times in ten, but another choice of orbitals often changes a share by 10 to 60% of itself, and typically moves a centre by 0.1 eV, or by 0.3 for an early metal's d and 0.7 for a metal's p."}, "notes": ["Our DFT code projects the states on free atoms' orbitals, made orthogonal by Löwdin's method, and our own script averages over energy, so counts and shares are approximate.", "A shell's centre is the mean energy of the middle 80% of its filled states, over all its element's atoms, and its marks are the means around their 10% and 90% points. Its count includes its share of the bonds, so a formally empty shell has one too.", "What a shell has below the lowest energy that is counted, as in the 2s bands of N, O and F, is left out, so its count can be short.", "Energies are from the Fermi level, and states are counted down to −12 eV, or −17 for Bi 6s. A shell may have gaps between its marks, so its centre is a mean and needn't be a level. Weight in a distant band can pull a mark far out, and the centre too.", "Densities of states are of both spins, and are converged to about 5%, except beside narrow peaks and in dips. Those at the Fermi level are averaged over about 0.1 eV, so beside a steep edge they take in its tail.", "The rest of the states lies in shells that aren't named, such as most elements' outer s, or in no orbital, as between the atoms. Most metals' empty p shells aren't projected on, so their neighbours' counts and shares take in part of that weight.", "These states are calculated without spin–orbit coupling, which would split Bi 6p and Ir 5d.", "The remaining notes are on the crystal's structure and ground state.", "Without a U, r²SCAN can turn an insulating oxide or halide with moments into a metal.", "r²SCAN can give a metal moments that are too large, or that the real one lacks, and can choose the wrong order."], "caution": "The crystal's structure or ground state is in some doubt; see the notes after the results.", "values": {"filled_shells": {"Bi 6s": {"electrons_per_atom": 1.8, "centre_eV": -9.26, "lower_mark_eV": -11.1, "upper_mark_eV": -1.5}, "Bi 6p": {"electrons_per_atom": 1.3, "centre_eV": -4.88, "lower_mark_eV": -6.8, "upper_mark_eV": -2.0}, "Ir 5d": {"electrons_per_atom": 6.5, "centre_eV": -3.89, "lower_mark_eV": -7.2, "upper_mark_eV": -0.5}, "O 2p": {"electrons_per_atom": 4.9, "centre_eV": -4.03, "lower_mark_eV": -7.2, "upper_mark_eV": -1.6}}, "states_at_the_fermi_level_per_eV_per_atom": 0.26, "mean_states_per_eV_per_atom_in_ranges_from_the_fermi_level": {"−1.5 to 0 eV": 0.35, "−0.3 to 0 eV": 0.32, "0 to 0.3 eV": 0.31, "0 to 1.5 eV": 0.12}, "shares_at_the_fermi_level_percent": {"O 2p": 47, "Ir 5d": 38, "Bi 6s": 8, "Bi 6p": 4, "the rest": 2}, "states_at_the_fermi_level_per_eV_per_atom_of_its_element": {"Bi 6s": 0.073, "Bi 6p": 0.038, "Ir 5d": 1.09, "O 2p": 0.19}}, "structure": {"cell": {"a": 7.701, "b": 10.678, "c": 7.499}, "sites": [["Bi", "4a", 0, 0, 0], ["Bi", "8g", 0.2352, 0.2635, 0.25], ["Ir", "4b", 0, 0.5, 0], ["O", "4c", 0, 0.1371, 0.25], ["O", "4c", 0, 0.4407, 0.25], ["O", "4c", 0, 0.8629, 0.25], ["O", "16h", 0.1918, 0.3781, 0.5308]], "relaxed_in": "r²SCAN", "starting_structure": "a calculated one from the Alexandria database"}, "ground_state": {"method": "r²SCAN", "program": "our DFT code", "energy_above_hull_meV_per_atom": 32, "magnetic_order": "ferromagnetic", "kind_of_order_is_decided_in_this_method": false}, "notes_on_the_results": {"notes": ["Within 1.5 eV of the Fermi level the density of states, per eV and atom and averaged over about 0.1 eV, is highest (0.47) at the lower end of that range. Within 1.5 eV of the Fermi level it is lowest (0.000) at +1.45 eV.", "The remaining notes are on the crystal's structure and ground state.", "The crystal lies 32 meV per atom above another structure of this formula, one built by analogy with a form of Bi₃SbO₇, in space group P-1.", "The magnetic order is undecided, since the lowest states are too close to rank with confidence.", "Spin–orbit coupling takes the ground state's largest spin moment from 0.29 to 0.20 μB."]}, "run_times": {"this_property": ["Our DFT code, r²SCAN single point with density of states, 2 runs (22 atoms, 1,089-point k-mesh for the density of states, spin-polarised): 67 s (180 k-points) and 2.6 min (567 k-points) on 16 vCPUs."]}}